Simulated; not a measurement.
{"material": "W₂B on InAs(110)", "family": "metallic compounds on III–V and II–VI semiconductors", "design": {"semiconductor": "InAs", "face": "(110)", "contact": "W2B"}, "name": "W₂B on InAs(110)", "semiconductor": "InAs", "semiconductor_face": "(110)", "contact": "W2B", "contact_structure": "relaxed from COD 1511333", "contact_space_group": "I4/mcm", "spin": "none, so any magnetic order is left out", "terminating_element": null, "segregated_element": null, "method": "Periodic cells of alternating semiconductor and contact, each with two interfaces and its own orientation of the contact, which takes the strain. The learned potential PET-MAD chose each cell's endings and arrangement. Our DFT code then relaxed all but the semiconductor's middle in r²SCAN (PAW, 480 eV). A barrier joins r²SCAN's Fermi level to the bulk's HSE06 band edges through the electrostatic potential in that middle, with spin–orbit coupling in the valence edge. It and the interface energy are means of the cell's two interfaces. The interface energy is against the bulk semiconductor and the strained contact, whose strain energy is the learned potential's, at the chemical potentials given, which are in the middle of any range that is left free, and against the pure element for any added atoms. That with no reservoir has each cell at the potentials that favour it least, of those that the two crystals allow. A relaxation has settled once its forces are under 0.12 eV/Å and the next step promises under 0.03 eV, or once they are under 0.35 eV/Å and two steps have gained under 0.03 eV.", "check_against_measurements": {"summary": "This method failed its comparison with measurements on such contacts. Against 47 published barriers of cleanly laid contacts on III–V crystals, nearly all pure metals and two on an antimony-covered face, it was 0.30 eV off (root mean square), and 0.19 eV too low on average. The difference between two contacts on one crystal was 0.22 eV off, which is worse than the 0.17 eV of predicting none, though the difference between two semiconductors under one metal did beat that. These compounds, the ordered alloys and interface energies are unchecked. So these values are this method's, and aren't known to be a real contact's.", "properties": {}}, "notes": ["with one cell, the barrier is that of the arrangement found, and another search could give a different one", "arsenic's chemical potential is against its layers as r²SCAN relaxed them, which lie much further apart than in grey arsenic", "every interface is clean and at 0 K; the search lets the outer 3 to 4 Å of each crystal mix, which for a reactive metal can take up most or all of the contact, as that may be only 11 Å thick", "the search is short and can miss the lowest arrangement, and the barriers have no image lowering or band bending", "the k-mesh is shifted to leave out the zone's centre, so states at a band's very edge aren't sampled; a negative barrier means that the Fermi level lies in the band, and its size is rough", "VASP supplied the band edges' small steps from the k-mesh to the true extrema, and the spin–orbit shift"], "caution": "Some of these results are doubtful; see the notes after them.", "electron_barrier_eV": -0.62, "hole_barrier_eV": 0.87, "hse06_band_gap_eV": 0.25, "interface_energy_J_per_m2": 2.01, "interface_energy_with_no_reservoir_J_per_m2": 2.34, "values_are": "means over the cells", "cells_without_a_result": 0, "barrier_standard_error_eV": 0.14, "barrier_standard_error_is": "from the 0.14 eV by which such a contact's cells usually scatter", "chemical_potentials_against_the_elements_eV": {"In": -0.39, "As": -0.39, "W": -0.2, "B": -0.4}, "cells": [{"contact_face": "(100)", "contact_strains_percent": [2.3, -2.6], "area_angstrom2": 105.5, "formula": "As55B32In52W80", "electron_barrier_eV": -0.62, "hole_barrier_eV": 0.87, "interface_energy_J_per_m2": 2.01, "rough_electron_barriers_at_the_semiconductors_upper_and_lower_faces_from_the_field_in_its_middle_eV": [-0.67, -0.57], "k_mesh": [4, 2, 1], "largest_force_eV_per_angstrom": 0.103, "relaxation_settled": true, "thickest_mixed_layer_angstrom": 0.0, "contact_atoms": 112, "contact_atoms_over_3.6_angstrom_from_the_semiconductors": 80, "structure_from_the_learned_potential": {"lattice_angstrom": [[-4.319, 6.108, 0.0], [-12.957, -6.108, 0.0], [1.807, 0.749, 42.06]], "species": ["W", "W", "W", "W", "W", "W", "W", "W", "B", "B", "B", "B", "B", "B", "B", "B", "W", "W", "W", "W", "W", "W", "W", "W", "W", "W", "W", "W", "W", "W", "W", "W", "As", "As", "As", "As", "In", "As", "As", "In", "In", "In", "In", "As", "As", "In", "In", "In", "As", "As", "As", "As", "As", "As", "In", "In", "In", "In", "In", "As", "In", "As", "In", "As", "In", "As", "In", "As", "In", "As", "In", "As", "In", "As", "In", "As", "In", "As", "In", "As", "In", "As", "In", "As", "In", "As", "In", "As", "In", "As", "In", "As", "In", "As", "In", "As", "In", "As", "In", "As", "In", "As", "In", "As", "In", "As", "As", "As", "In", "In", "In", "As", "In", "As", "In", "In", "In", "In", "As", "As", "As", "As", "As", "In", "As", "In", "As", "In", "As", "In", "In", "In", "As", "As", "In", "In", "As", "As", "As", "W", "W", "W", "W", "W", "W", "W", "W", "W", "W", "W", "W", "W", "W", "W", "W", "B", "B", "B", "B", "B", "B", "B", "B", "W", "W", "W", "W", "W", "W", "W", "W", "W", "W", "W", "W", "W", "W", "W", "W", "B", "B", "B", "B", "B", "B", "B", "B", "W", "W", "W", "W", "W", "W", "W", "W", "W", "W", "W", "W", "W", "W", "W", "W", "B", "B", "B", "B", "B", "B", "B", "B", "W", "W", "W", "W", "W", "W", "W", "W"], "cartesian_positions_angstrom": [[-7.946, 1.707, -16.773], [-6.652, -1.13, -16.768], [-5.62, 3.484, -16.741], [-9.082, -2.849, -16.737], [-13.19, -4.127, -16.713], [-2.569, 0.188, -16.71], [-12.093, 0.445, -16.716], [-14.461, -1.325, -16.673], [-10.546, -1.131, -15.879], [-10.008, 1.104, -15.878], [-4.636, -0.494, -15.849], [-9.49, 3.293, -15.847], [-3.574, 4.016, -15.798], [-11.118, -3.614, -15.802], [-15.928, 0.454, -15.788], [-4.092, 1.896, -15.794], [-8.479, -0.575, -14.972], [-7.45, 3.996, -14.896], [-6.139, 1.143, -14.877], [-12.539, -1.819, -14.858], [-0.692, -0.325, -14.848], [-7.26, -3.413, -14.893], [-2.046, 2.431, -14.812], [-13.854, 0.981, -14.776], [-15.332, -1.095, -14.065], [-10.052, -2.513, -14.046], [-8.858, 1.957, -14.042], [-5.741, -1.442, -14.022], [-3.594, 0.413, -13.998], [-10.958, 0.185, -13.992], [-4.704, 3.234, -13.94], [-12.195, -4.412, -13.923], [-13.78, -2.777, -12.744], [-6.344, 5.016, -12.718], [-6.837, 2.392, -12.612], [-10.699, 2.425, -12.4], [-8.23, -0.764, -12.246], [-3.338, 2.106, -12.124], [-10.305, -4.136, -12.131], [-12.842, -0.153, -12.029], [-16.845, -0.217, -11.831], [-5.195, -0.041, -11.588], [-6.444, 2.996, -9.828], [-12.979, -1.512, -9.725], [-8.596, -1.472, -9.71], [-2.206, 3.06, -9.717], [-10.763, -2.964, -9.682], [-6.479, -3.062, -9.695], [-4.311, -1.579, -9.626], [-4.32, 4.629, -9.582], [-6.439, 1.541, -7.604], [-10.778, -4.565, -7.591], [-10.804, 1.483, -7.592], [-2.175, 1.519, -7.591], [-12.963, -0.015, -7.534], [-4.315, -0.025, -7.516], [-8.597, 0.036, -7.523], [-12.952, -6.039, -7.463], [-6.478, -3.054, -5.399], [-12.957, -1.527, -5.399], [-6.478, 3.054, -5.399], [-8.638, -1.527, -5.399], [-2.16, 3.054, -5.399], [-4.319, -1.527, -5.399], [-10.797, -3.054, -5.399], [-4.319, 4.581, -5.399], [-4.319, 0.0, -3.239], [-10.797, 1.527, -3.239], [0.0, 0.0, -3.239], [-6.478, 1.527, -3.239], [-12.957, 0.0, -3.239], [-2.16, 1.527, -3.239], [-8.638, 0.0, -3.239], [-10.797, -4.581, -3.239], [-2.16, 3.054, -1.08], [-4.319, -1.527, -1.08], [-10.797, -3.054, -1.08], [-4.319, 4.581, -1.08], [-6.478, -3.054, -1.08], [-12.957, -1.527, -1.08], [-6.478, 3.054, -1.08], [-8.638, -1.527, -1.08], [-12.957, 0.0, 1.08], [-2.16, 1.527, 1.08], [-8.638, 0.0, 1.08], [-10.797, -4.581, 1.08], [-4.319, 0.0, 1.08], [-10.797, 1.527, 1.08], [0.0, 0.0, 1.08], [-6.478, 1.527, 1.08], [-10.797, 3.054, 3.239], [-12.957, -1.527, 3.239], [-6.478, 3.054, 3.239], [-8.638, -1.527, 3.239], [-2.16, 3.054, 3.239], [-4.319, -1.527, 3.239], [-10.797, -3.054, 3.239], [-4.319, 4.581, 3.239], [-4.319, 0.0, 5.399], [-10.797, 1.527, 5.399], [-17.276, 0.0, 5.399], [-6.478, 1.527, 5.399], [-12.957, 0.0, 5.399], [-2.16, 1.527, 5.399], [-8.638, 0.0, 5.399], [-10.797, -4.581, 5.399], [-4.317, 4.529, 7.497], [-8.633, -1.575, 7.52], [-10.833, -3.016, 7.518], [-10.782, 3.027, 7.56], [-2.144, 3.041, 7.564], [-4.309, -1.549, 7.575], [-6.485, 3.016, 7.568], [-12.983, -1.485, 7.598], [-12.927, -6.077, 9.533], [-8.647, -0.08, 9.648], [-13.02, 0.127, 9.685], [-4.283, -0.025, 9.709], [-6.493, 1.417, 9.728], [-10.861, -4.477, 9.75], [-10.762, 1.499, 9.762], [-2.126, 1.487, 9.767], [-4.296, 4.341, 11.463], [-6.531, 2.976, 11.82], [-8.604, -1.602, 11.816], [-10.946, -2.868, 11.851], [-13.114, -1.332, 11.89], [-10.704, 3.012, 11.928], [-4.267, -1.489, 11.936], [-2.092, 2.962, 11.95], [-4.315, 5.427, 13.724], [-8.247, -0.242, 14.076], [-10.292, 1.589, 14.306], [-11.69, -3.889, 14.299], [-13.788, -0.449, 14.321], [-3.52, -0.671, 14.364], [-6.228, 2.398, 14.486], [-2.252, 2.532, 14.734], [-9.27, -2.796, 14.831], [-16.306, 0.408, 16.06], [-4.336, 1.958, 16.085], [-6.445, 0.158, 16.077], [-12.079, 1.675, 16.08], [-10.926, -1.038, 16.075], [-13.137, -2.909, 16.094], [-5.538, 4.646, 16.1], [-5.563, -2.595, 16.11], [-9.384, 0.956, 16.892], [-1.64, 1.105, 16.909], [-2.904, 4.016, 16.906], [-10.515, -3.634, 16.933], [-8.053, -1.824, 16.928], [-7.083, 2.678, 16.95], [-13.49, -0.358, 17.022], [-4.01, -0.593, 17.052], [-12.559, -4.298, 17.887], [-4.968, 3.242, 17.904], [-10.949, 2.501, 17.897], [-11.439, 0.4, 17.898], [-12.001, -2.028, 17.903], [-4.432, 5.647, 17.913], [-5.49, 1.153, 17.934], [-6.056, -1.212, 17.938], [-9.948, -1.336, 18.753], [-7.569, 0.425, 18.782], [-8.895, 3.234, 18.804], [-6.451, 4.952, 18.815], [-13.01, 1.964, 18.814], [-14.062, -2.644, 18.822], [-15.359, 0.192, 18.825], [-3.422, 1.696, 18.832], [-0.761, 0.942, 19.734], [-12.635, -0.584, 19.72], [-7.256, -2.114, 19.717], [-6.165, 2.462, 19.748], [-3.783, 4.222, 19.723], [-11.36, -3.389, 19.732], [-10.272, 1.167, 19.725], [-4.865, -0.34, 19.742], [-9.31, -2.74, 20.663], [-8.222, 1.811, 20.664], [-2.802, 0.274, 20.673], [-14.689, -1.221, 20.672], [-14.16, 1.054, 20.678], [-8.76, -0.472, 20.648], [-7.677, 4.115, 20.664], [-2.265, 2.596, 20.69], [-10.824, -1.109, 21.62], [-9.745, 3.469, 21.608], [-4.322, 1.939, 21.615], [-16.212, 0.419, 21.628], [-12.103, 1.701, 21.617], [-6.702, 0.169, 21.607], [-5.605, 4.755, 21.621], [-13.169, -2.874, 21.632], [-10.479, -3.639, 22.532], [-9.41, 0.937, 22.513], [-3.994, -0.596, 22.511], [-2.911, 3.999, 22.526], [-13.522, -0.342, 22.535], [-8.131, -1.872, 22.507], [-7.033, 2.706, 22.507], [-1.631, 1.178, 22.527], [-6.064, -1.247, 23.454], [-4.966, 3.34, 23.451], [-12.53, -4.307, 23.485], [-11.46, 0.278, 23.485], [-10.924, 2.594, 23.462], [-5.498, 1.053, 23.449], [-4.422, 5.664, 23.48], [-11.996, -1.967, 23.485], [-7.562, 0.42, 24.363], [-6.484, 4.988, 24.394], [-14.045, -2.644, 24.42], [-12.963, 1.934, 24.417], [-8.867, 3.221, 24.381], [-3.448, 1.708, 24.412], [-15.321, 0.179, 24.454], [-9.945, -1.35, 24.425]]}, "structure_relaxed_in_r2scan": {"lattice_angstrom": [[-4.319, 6.108, 0.0], [-12.957, -6.108, 0.0], [1.832, 0.72, 42.099]], "species": ["W", "W", "W", "W", "W", "W", "W", "W", "B", "B", "B", "B", "B", "B", "B", "B", "W", "W", "W", "W", "W", "W", "W", "W", "W", "W", "W", "W", "W", "W", "W", "W", "As", "As", "As", "As", "In", "As", "As", "In", "In", "In", "In", "As", "As", "In", "In", "In", "As", "As", "As", "As", "As", "As", "In", "In", "In", "In", "In", "As", "In", "As", "In", "As", "In", "As", "In", "As", "In", "As", "In", "As", "In", "As", "In", "As", "In", "As", "In", "As", "In", "As", "In", "As", "In", "As", "In", "As", "In", "As", "In", "As", "In", "As", "In", "As", "In", "As", "In", "As", "In", "As", "In", "As", "In", "As", "As", "As", "In", "In", "In", "As", "In", "As", "In", "In", "In", "In", "As", "As", "As", "As", "As", "In", "As", "In", "As", "In", "As", "In", "In", "In", "As", "As", "In", "In", "As", "As", "As", "W", "W", "W", "W", "W", "W", "W", "W", "W", "W", "W", "W", "W", "W", "W", "W", "B", "B", "B", "B", "B", "B", "B", "B", "W", "W", "W", "W", "W", "W", "W", "W", "W", "W", "W", "W", "W", "W", "W", "W", "B", "B", "B", "B", "B", "B", "B", "B", "W", "W", "W", "W", "W", "W", "W", "W", "W", "W", "W", "W", "W", "W", "W", "W", "B", "B", "B", "B", "B", "B", "B", "B", "W", "W", "W", "W", "W", "W", "W", "W"], "cartesian_positions_angstrom": [[-8.015, 1.745, -16.764], [-6.724, -1.066, -16.829], [-5.674, 3.518, -16.821], [-9.118, -2.824, -16.726], [-13.23, -4.103, -16.78], [-2.633, 0.215, -16.692], [-12.15, 0.463, -16.798], [-14.49, -1.315, -16.689], [-10.554, -1.016, -15.914], [-10.04, 0.974, -15.917], [-4.672, -0.628, -15.845], [-9.473, 3.5, -15.868], [-3.595, 3.979, -15.824], [-11.155, -3.644, -15.829], [-15.936, 0.531, -15.822], [-4.106, 2.03, -15.815], [-8.491, -0.586, -14.944], [-7.414, 3.995, -14.876], [-6.138, 1.179, -14.935], [-12.551, -1.811, -14.898], [-0.678, -0.305, -14.87], [-7.248, -3.392, -14.948], [-2.035, 2.412, -14.86], [-13.851, 0.997, -14.839], [-15.335, -1.088, -14.118], [-10.065, -2.527, -14.085], [-8.861, 1.981, -14.113], [-5.824, -1.395, -13.999], [-3.616, 0.448, -14.037], [-11.029, 0.226, -14.026], [-4.694, 3.228, -13.949], [-12.214, -4.399, -13.95], [-13.83, -2.789, -12.772], [-6.364, 5.066, -12.709], [-6.866, 2.366, -12.665], [-10.693, 2.443, -12.439], [-8.303, -0.764, -12.23], [-3.491, 2.041, -12.02], [-10.301, -4.109, -12.126], [-12.906, -0.19, -12.06], [-16.851, -0.248, -11.874], [-5.122, -0.147, -11.54], [-6.345, 2.92, -9.925], [-12.978, -1.508, -9.728], [-8.588, -1.445, -9.7], [-2.189, 3.029, -9.761], [-10.757, -2.957, -9.71], [-6.49, -3.068, -9.71], [-4.26, -1.675, -9.593], [-4.286, 4.63, -9.607], [-6.42, 1.556, -7.596], [-10.776, -4.549, -7.58], [-10.803, 1.493, -7.564], [-2.171, 1.522, -7.57], [-12.961, -0.013, -7.553], [-4.314, -0.035, -7.55], [-8.582, 0.059, -7.528], [-12.946, -6.044, -7.494], [-6.478, -3.054, -5.399], [-12.957, -1.527, -5.399], [-6.478, 3.054, -5.399], [-8.638, -1.527, -5.399], [-2.16, 3.054, -5.399], [-4.319, -1.527, -5.399], [-10.797, -3.054, -5.399], [-4.319, 4.581, -5.399], [-4.319, 0.0, -3.239], [-10.797, 1.527, -3.239], [0.0, 0.0, -3.239], [-6.478, 1.527, -3.239], [-12.957, 0.0, -3.239], [-2.16, 1.527, -3.239], [-8.638, 0.0, -3.239], [-10.797, -4.581, -3.239], [-2.16, 3.054, -1.08], [-4.319, -1.527, -1.08], [-10.797, -3.054, -1.08], [-4.319, 4.581, -1.08], [-6.478, -3.054, -1.08], [-12.957, -1.527, -1.08], [-6.478, 3.054, -1.08], [-8.638, -1.527, -1.08], [-12.957, 0.0, 1.08], [-2.16, 1.527, 1.08], [-8.638, 0.0, 1.08], [-10.797, -4.581, 1.08], [-4.319, 0.0, 1.08], [-10.797, 1.527, 1.08], [0.0, 0.0, 1.08], [-6.478, 1.527, 1.08], [-10.797, 3.054, 3.239], [-12.957, -1.527, 3.239], [-6.478, 3.054, 3.239], [-8.638, -1.527, 3.239], [-2.16, 3.054, 3.239], [-4.319, -1.527, 3.239], [-10.797, -3.054, 3.239], [-4.319, 4.581, 3.239], [-4.319, 0.0, 5.399], [-10.797, 1.527, 5.399], [-17.276, 0.0, 5.399], [-6.478, 1.527, 5.399], [-12.957, 0.0, 5.399], [-2.16, 1.527, 5.399], [-8.638, 0.0, 5.399], [-10.797, -4.581, 5.399], [-4.326, 4.542, 7.492], [-8.637, -1.569, 7.514], [-10.836, -3.021, 7.541], [-10.786, 3.024, 7.58], [-2.15, 3.05, 7.572], [-4.317, -1.54, 7.569], [-6.49, 3.021, 7.584], [-12.987, -1.472, 7.594], [-12.947, -6.081, 9.563], [-8.638, -0.082, 9.671], [-13.027, 0.122, 9.725], [-4.286, -0.03, 9.737], [-6.491, 1.433, 9.717], [-10.87, -4.472, 9.75], [-10.765, 1.498, 9.749], [-2.145, 1.504, 9.735], [-4.319, 4.369, 11.486], [-6.546, 2.988, 11.844], [-8.595, -1.608, 11.825], [-10.958, -2.855, 11.887], [-13.129, -1.318, 11.928], [-10.703, 2.972, 11.966], [-4.285, -1.472, 11.959], [-2.108, 2.967, 11.961], [-4.469, 5.558, 13.723], [-8.24, -0.274, 14.1], [-10.265, 1.588, 14.312], [-11.672, -3.877, 14.333], [-13.851, -0.472, 14.339], [-3.545, -0.737, 14.412], [-6.211, 2.374, 14.504], [-2.227, 2.542, 14.716], [-9.231, -2.838, 14.843], [-16.255, 0.392, 16.054], [-4.299, 1.952, 16.098], [-6.467, 0.172, 16.141], [-12.062, 1.659, 16.137], [-10.874, -1.036, 16.083], [-13.145, -2.921, 16.156], [-5.53, 4.659, 16.132], [-5.519, -2.629, 16.122], [-9.393, 0.949, 16.982], [-1.685, 1.141, 16.911], [-2.872, 3.996, 16.928], [-10.519, -3.651, 16.975], [-8.075, -1.814, 16.936], [-7.069, 2.686, 16.977], [-13.479, -0.341, 17.019], [-4.054, -0.588, 17.083], [-12.583, -4.431, 17.887], [-4.944, 3.168, 17.927], [-10.923, 2.661, 17.937], [-11.442, 0.225, 17.94], [-11.938, -1.91, 17.919], [-4.404, 5.761, 17.914], [-5.454, 1.247, 17.97], [-6.072, -1.344, 17.973], [-9.881, -1.36, 18.844], [-7.531, 0.408, 18.794], [-8.831, 3.216, 18.87], [-6.417, 4.954, 18.776], [-12.975, 1.948, 18.812], [-14.015, -2.638, 18.827], [-15.307, 0.168, 18.872], [-3.375, 1.686, 18.877], [-0.782, 0.963, 19.787], [-12.661, -0.561, 19.787], [-7.278, -2.104, 19.787], [-6.199, 2.478, 19.798], [-3.808, 4.235, 19.71], [-11.371, -3.394, 19.714], [-10.289, 1.181, 19.726], [-4.89, -0.331, 19.737], [-9.32, -2.899, 20.693], [-8.232, 1.674, 20.693], [-2.817, 0.14, 20.678], [-14.706, -1.346, 20.688], [-14.136, 1.187, 20.699], [-8.731, -0.334, 20.68], [-7.648, 4.257, 20.676], [-2.248, 2.73, 20.701], [-10.769, -1.134, 21.614], [-9.69, 3.446, 21.613], [-4.274, 1.931, 21.606], [-16.166, 0.406, 21.618], [-12.08, 1.69, 21.679], [-6.675, 0.167, 21.676], [-5.576, 4.759, 21.675], [-13.149, -2.883, 21.689], [-10.519, -3.629, 22.577], [-9.443, 0.948, 22.56], [-4.03, -0.58, 22.55], [-2.956, 4.02, 22.571], [-13.535, -0.352, 22.517], [-8.14, -1.876, 22.489], [-7.048, 2.718, 22.484], [-1.659, 1.182, 22.5], [-6.07, -1.392, 23.482], [-4.983, 3.197, 23.469], [-12.552, -4.438, 23.511], [-11.475, 0.136, 23.503], [-10.894, 2.732, 23.484], [-5.469, 1.21, 23.47], [-4.404, 5.806, 23.498], [-11.968, -1.851, 23.497], [-7.506, 0.392, 24.343], [-6.437, 4.975, 24.37], [-13.995, -2.67, 24.404], [-12.925, 1.914, 24.396], [-8.833, 3.206, 24.459], [-3.405, 1.697, 24.481], [-15.301, 0.169, 24.509], [-9.906, -1.373, 24.473]]}}], "notes_on_the_results": {"notes": ["at electron barriers under 0.11 eV the Fermi level is inside r²SCAN's own conduction band, whose electrons may hold the barrier up", "the search could add or remove atoms at the chemical potentials given, as if from a reservoir, and the interface energy includes what that gained; had the two crystals been their only source, with pure elements left over, the same cells would give 2.34 J/m², or less if those elements reacted in turn"]}, "run_times": ["structure search with the learned potential PET-MAD, 3 runs (161 to 231 atoms): 769 to 1,857 s each on 16 vCPUs (AMD EPYC, Intel Xeon).", "r²SCAN relaxation in our DFT code (219 atoms): 647 s on 60 vCPUs (AMD EPYC).", "r²SCAN single point in our DFT code (219 atoms): 482 s on 60 vCPUs (AMD EPYC)."]}